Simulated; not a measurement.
{"formula": "Sc2BrCl3", "space_group": "C2/m", "property": "band gap", "method": {"name": "HSE06, without phonons or spin–orbit coupling", "program": "dft", "known_error": "We have no test on such magnets, and in our tests on 44 magnetic insulators of 3d metals HSE06 missed the measured gap by 0.7 eV on average."}, "notes": ["Whether the gap is direct is judged in the zone of the magnetic cell, which is twice as large as the crystal's primitive cell and folds its bands.", "The remaining notes are on the crystal's structure and ground state.", "r²SCAN+rVV10 can choose the wrong magnetic order, or give one to a crystal that really has none."], "caution": "The crystal's structure or ground state is in some doubt; see the notes after the results.", "structure": {"cell": {"a": 14.192, "b": 3.593, "c": 12.468, "beta": 116.68}, "sites": [["Sc", "4i", 0.2504, 0, 0.3949], ["Sc", "4i", 0.2534, 0, 0.8953], ["Br", "4i", 0.3762, 0, 0.7712], ["Cl", "4i", 0.114, 0, 0.9725], ["Cl", "4i", 0.1141, 0, 0.4789], ["Cl", "4i", 0.3554, 0, 0.2621]], "relaxed_in": "r²SCAN+rVV10", "starting_structure": "a calculated one from the Alexandria database"}, "values": {"band_gap_eV": 0.78, "gap_type": "indirect", "least_direct_gap_eV": 0.86, "sizes_of_the_largest_moments_within_atomic_spheres_μB": {"Sc": 0.54}}, "ground_state": {"method": "r²SCAN+rVV10", "program": "dft", "energy_above_hull_meV_per_atom": 31, "band_gap_eV": 0.27, "magnetic_order": "antiferromagnetic"}, "notes_on_the_results": {"notes": ["The remaining notes are on the crystal's structure and ground state.", "Started from a learned potential's guess instead, DFT relaxes the crystal into another form, with space group C2/m and 23.82 Å³ per atom, which is 9 meV per atom lower, and which the energy above the hull doesn't count."]}, "run_times": {"this_property": ["HSE06 single point with band energies, 4 runs (24 atoms, 18 k-points, spin-polarised): from 60 s (bands at 7 k-points) to 2.8 min (bands at 21 k-points) on 32 vCPUs (Intel Xeon), summing to 6.2 min."]}}